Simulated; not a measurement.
{"formula": "Ti7Nb3", "space_group": "Immm", "property": "relaxed structure and formation energy", "method": {"name": "r²SCAN", "program": "dft", "known_error": "On alloys and other crystals with few anions or none in our tests, it missed measured formation enthalpies by 0.05 eV per atom and volumes by 1.5% on average. Its competing phases and elements may have used any of our builds. Put on one zero, their energies agreed within 0.13 meV per atom in nine of ten, but about one magnetic run in fifty ended in another state."}, "notes": ["A learned potential took the relaxation's first steps, and DFT finished it. No distortion of lower symmetry was looked for, except any that an order of spins or orbitals brings, so the crystal may be unstable against one.", "The hull is built from a list of measured and predicted phases of these elements, in the same method. Most of those were relaxed by a learned potential and then loosely by DFT, which in a few left the potential's cell as it was.", "In our tests the cohesive energies of 22 transition metals missed by 0.4 eV per atom on average, and a compound carries its elements' errors in proportion.", "The states at the Fermi level are averaged over about 0.1 eV.", "A label such as Ti1 counts that element's sites, in the structure's order.", "The formation energy is relative to ω-Ti (lower in r²SCAN than its usual form) and bcc Nb."], "caution": "Some of these results are doubtful; see the notes after them.", "values": {"formation_energy_eV_per_atom": 0.067, "energy_above_hull_meV_per_atom": 67, "cohesive_energy_eV_per_atom": 5.14, "band_gap_eV": 0.0, "states_at_fermi_level_per_eV_per_atom": 1.21, "unenhanced_sommerfeld_coefficient_mJ_per_K2_per_mol_of_atoms": 2.86, "density_g_per_cm3": 5.85, "volume_Å3_per_atom": 17.43, "magnetic_order": "ferromagnetic", "kind_of_order_is_decided_in_this_method": false, "net_moment_μB_per_formula_unit": 0.58, "dimensions_of_bonding": 3, "is_polar": false, "nearest_neighbours_Å": {"Ti–Nb": 2.67, "Ti–Ti": 2.77}, "neighbours": {"Ti1": "4 Nb (2 at 2.72 and 2 at 2.79 Å) and 8 Ti at 3.02 Å [cuboctahedron]", "Ti2": "5 Nb (2 at 2.67, 1 at 2.73 and 2 at 2.79 Å) and 6 Ti (4 at 2.98 and 2 at 3.06 Å)", "Ti3": "8 Ti at 2.77 to 3.06 Å and 5 Nb (2 at 2.99, 2 at 3.01 and 1 at 3.06 Å)", "Nb1": "12 Ti (2 at 2.73, 2 at 2.79 and 8 at 3.01 Å) [cuboctahedron]", "Nb2": "11 Ti at 2.67 to 3.06 Å"}, "shortest_distances_of_other_pairs_Å": {"Nb–Nb": 3.87}, "lowest_mixture_of_other_formulas": [{"formula": "Ti", "share_of_atoms": 0.7}, {"formula": "Nb", "share_of_atoms": 0.3}], "energy_above_that_mixture_meV_per_atom": 67}, "measured": ["Measured on Ti70Nb30 (phase not stated): band gap 0 eV (a metal, no gap)."], "structure": {"cell": {"a": 4.562, "b": 5.589, "c": 13.671}, "sites": [["Ti", "2a", 0, 0, 0], ["Ti", "4j", 0.5, 0, 0.3006], ["Ti", "8l", 0, 0.2475, 0.3983], ["Nb", "2d", 0.5, 0, 0.5], ["Nb", "4i", 0, 0, 0.1989]], "relaxed_in": "r²SCAN", "before_relaxation": {"source": "a calculated one from the Alexandria database", "space_group": "C2/m", "cell": {"a": 13.779, "b": 4.645, "c": 5.691, "beta": 107.33}, "sites": [["Ti", "2a", 0, 0, 0], ["Ti", "4i", 0.1979, 0, 0.7608], ["Ti", "4i", 0.3934, 0, 0.6152], ["Ti", "4i", 0.3992, 0, 0.1204], ["Nb", "2c", 0, 0, 0.5], ["Nb", "4i", 0.2037, 0, 0.2655]]}}, "notes_on_the_results": {"notes": ["The crystal's relaxation began in space group C2/m with 10 atoms in the primitive cell, and ended within 0.03 Å of the higher symmetry of space group Immm.", "Without a learned potential's first steps, DFT ends in a similar structure, which isn't clearly lower.", "No other structure of this formula was found to lie lower.", "The magnetic order is undecided, since the lowest states are too close to rank with confidence. DFT often gives a metal weak moments that the real one lacks, so this one's may not be real."]}, "run_times": {"relaxation_and_ground_state": ["The learned potential PET-MAD, first guess at the structure, which DFT may not use (10 atoms): 15 s on 4 vCPUs (AMD EPYC).", "r²SCAN single point (10 atoms, 48 k-points, spin-polarised): 11 s on 4 vCPUs (AMD EPYC 9R45).", "r²SCAN single point (20 atoms, 120 k-points, spin-polarised, light settings): 5 s on one H100 GPU.", "r²SCAN single point, 2 runs (10 atoms, spin-polarised): 15 s (240 k-points, light settings) and 24 s (576 k-points) on 16 vCPUs (AMD EPYC).", "r²SCAN relaxation, 6 runs (10 atoms): from 14 s (576 k-points, 4 steps) to 2.1 min (576 k-points, spin-polarised, 4 steps) on 16 vCPUs (AMD EPYC), summing to 5.1 min.", "r²SCAN relaxation, 6 runs (10 atoms): from 42 s (243 k-points, 5 steps) to 2.3 min (243 k-points, spin-polarised, 8 steps) on 4 vCPUs, summing to 7.9 min.", "r²SCAN relaxation (10 atoms, 100 k-points, spin-polarised, 13 steps): 6 s on one H100 GPU.", "r²SCAN single point (10 atoms, 60 k-points, spin-polarised): 4.3 min on 4 vCPUs (Intel Xeon 6975P-C).", "r²SCAN single point (20 atoms, 144 k-points, spin-polarised, light settings): 2.0 min on 16 vCPUs (AMD EPYC).", "r²SCAN single point, 2 runs (10 atoms, light settings): 14 s (243 k-points) and 17 s (288 k-points) on 4 vCPUs (AMD EPYC).", "r²SCAN single point, 64 runs (spin-polarised): from 11 s (10 atoms, 243 k-points, light settings) to 70 s (20 atoms, 288 k-points) on 16 vCPUs (AMD EPYC), summing to 26 min.", "r²SCAN relaxation, 4 runs: from 17 s (10 atoms, 576 k-points, 4 steps) to 3.1 min (20 atoms, 288 k-points, spin-polarised, 10 steps) on 16 vCPUs (AMD EPYC), summing to 8.9 min.", "r²SCAN single point with band energies (10 atoms, 576 k-points, bands at 314 k-points, spin-polarised): 54 s on 16 vCPUs (AMD EPYC).", "Together these used 12 vCPU-hours and 12 s of an H100."]}}